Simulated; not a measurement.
{"material": "amorphous B₅₄C₄₆ at 1.868 g/cm³", "family": "covalent amorphous films", "design": {"base": "B", "second": "C", "second_percent": 46, "third": null, "third_percent": 0, "fourth": null, "fourth_percent": 0, "packing": 65}, "nominal_atomic_percent": {"B": 54.0, "C": 46.0}, "method": "One cell of this glass, which learned potentials quenched from the melt and DFT then relaxed. One cell's values scatter about the glass's. Springs hindered gas molecules from forming while it was hot, and where there is Si they also hinder any O from bonding to C or H. The density is an input. So fast a quench leaves far more dangling bonds than a real film has, and the composition may really crystallise or unmix. VASP then calculated the cells in r²SCAN+rVV10 at one k-point, without spin. A cell counts as relaxed if no force is over 0.15 eV/Å. A learned potential proposes how the ions follow a strain or a field, and directions in which it slides are pinned. That can leave one cell's modulus a fifth too high. The moduli are Voigt's averages, an upper bound. Neighbours are counted within 0.4 Å of the sum of their covalent radii but not across four-membered rings, and their means are over the atoms other than hydrogen. The mean bond length averages each kind of bond's median, and leaves out bonds to hydrogen. The formation energy is from the elements' crystals and molecules, whose runs had their own cutoff and k-meshes, with no correction. The electrons' responses are plain r²SCAN's. The spectrum is of independent electrons on a finer mesh, with the empty bands raised by HSE06's shift. The index is at 633 nm, from ε∞ in a finite field, with that spectrum's dispersion. A defect's absorption can pull a cell's index below √ε∞.", "check_against_measurements": {"summary": "Against measurements on deposited films, at their measured densities, this method's mean error, and its root-mean-square error in a change, were: Young's modulus 15% high and 31% (9 cases, and 4 with no value); index 31% high and 76% (10 cases, and 7 with no value); dielectric constant κ 4% low and 23% (13 cases, and 1 with no value). Over amorphous materials of all sorts, they were 1% high and 2% for 50 bond lengths, and 1% high and 13% for 53 coordination numbers. The index did no better than predicting no change. No formation energy or thermal conductivity was compared.", "properties": {"Young's modulus": {"bar": "missed, with an error in a change of 31%, against a bar of 22% and 143% for predicting no change", "least_change_taken_as_resolved": "37%"}, "dielectric constant κ": {"bar": "missed, with an error in a change of 23%, against a bar of 15% and 40% for predicting no change", "least_change_taken_as_resolved": "27%"}, "mean bond length": {"bar": "missed, with an error in a change of 2.7% among films, against a bar of 2% and 22% for predicting no change", "least_change_taken_as_resolved": "4%"}, "mean coordination number": {"bar": "missed, with an error in a change of 13% (15% among films), against a bar of 10% and 69% for predicting no change", "least_change_taken_as_resolved": "17%"}}, "failed": {"refractive index": "an error in a change of 76%, against a bar of 3.5% and 18% for predicting no change"}}, "atoms_in_the_cell": {"B": 54, "C": 46}, "density_g_per_cm3": 1.868, "youngs_modulus_gpa": 198.184, "mean_coordination": 3.72, "mean_bond_length_angstrom": 1.614, "formation_energy_ev_per_atom": 0.362, "pressure_gpa": -5.634, "bulk_modulus_gpa": 141.611, "shear_modulus_gpa": 78.225, "hse06_gap_between_levels_at_gamma_ev": 0.602, "failures": ["It gave no response to a field. The electrons didn't reach self-consistency."], "structure_from_the_learned_potential": {"cubic_cell_side_angstrom": 10.033, "positions_angstrom": {"B": [[5.726, 8.748, 0.993], [2.508, 2.495, 3.949], [3.111, 1.332, 7.383], [3.155, 4.944, 3.275], [9.467, 0.096, 2.826], [7.347, 6.544, 7.301], [5.228, 0.371, 2.96], [1.872, 9.533, 6.457], [5.439, 5.611, 4.745], [3.707, 1.266, 4.008], [1.666, 3.5, 6.93], [6.79, 2.13, 4.422], [7.037, 4.124, 5.692], [6.405, 4.637, 7.413], [4.844, 5.733, 6.753], [7.876, 8.272, 9.173], [7.931, 6.325, 5.22], [4.159, 9.108, 8.347], [0.391, 5.811, 5.247], [0.113, 7.693, 5.786], [3.33, 8.304, 0.638], [7.343, 0.779, 1.127], [1.793, 9.034, 8.193], [3.342, 6.552, 4.975], [0.889, 1.566, 8.827], [1.093, 5.456, 2.673], [9.861, 6.812, 0.482], [0.609, 1.919, 6.739], [0.561, 9.075, 0.113], [9.343, 3.066, 5.069], [4.863, 7.176, 2.911], [1.387, 7.294, 1.235], [2.399, 3.999, 4.652], [7.12, 8.741, 2.91], [5.342, 7.16, 8.995], [1.474, 3.904, 1.341], [9.294, 4.606, 6.981], [8.611, 2.907, 9.409], [1.517, 6.583, 9.671], [5.458, 2.075, 7.921], [0.75, 3.313, 4.141], [2.791, 5.891, 0.715], [2.192, 6.542, 7.271], [0.182, 9.579, 7.432], [3.553, 8.606, 3.587], [2.108, 9.741, 2.456], [9.864, 1.936, 1.05], [4.701, 1.441, 5.401], [0.899, 9.89, 4.84], [9.4, 7.34, 3.225], [4.231, 3.536, 6.231], [4.143, 6.71, 0.198], [0.569, 4.138, 9.98], [8.852, 9.185, 1.38]], "C": [[5.475, 4.452, 5.872], [5.877, 0.929, 8.933], [3.073, 9.828, 7.501], [8.872, 0.851, 1.571], [5.516, 9.605, 8.911], [1.314, 1.909, 3.131], [8.276, 7.773, 7.725], [0.736, 6.096, 6.816], [1.169, 4.926, 4.166], [5.859, 6.332, 7.734], [4.408, 2.04, 6.75], [9.329, 6.763, 4.706], [2.213, 7.484, 8.532], [3.611, 0.02, 3.115], [6.275, 7.569, 3.545], [2.457, 4.951, 1.898], [2.664, 7.874, 4.592], [6.349, 3.307, 8.256], [0.925, 0.444, 3.349], [9.991, 2.666, 9.63], [0.014, 3.322, 6.458], [4.265, 5.911, 3.779], [3.585, 7.849, 9.114], [5.6, 1.3, 4.178], [0.06, 5.506, 7.932], [4.533, 7.815, 1.526], [8.724, 8.736, 2.89], [0.747, 10.021, 8.912], [0.198, 6.591, 2.092], [6.337, 9.828, 1.953], [2.867, 4.276, 6.19], [1.504, 8.482, 5.271], [7.804, 2.996, 4.934], [7.903, 5.211, 6.497], [0.33, 5.559, 9.346], [9.368, 8.296, 7.063], [6.598, 6.64, 4.539], [6.839, 1.472, 9.82], [1.857, 2.2, 7.757], [7.188, 2.813, 9.276], [9.136, 8.255, 0.18], [1.886, 8.816, 1.191], [6.265, 8.437, 9.536], [0.94, 2.575, 1.951], [3.272, 5.802, 6.428], [0.543, 0.496, 6.184]]}}, "structure_relaxed_by_dft": {"cubic_cell_side_angstrom": 10.033, "positions_angstrom": {"B": [[5.766, 8.728, 0.966], [2.606, 2.412, 3.946], [3.113, 1.371, 7.373], [3.195, 4.929, 3.208], [9.49, 0.07, 2.871], [7.322, 6.522, 7.303], [5.24, 0.275, 2.928], [1.864, 9.551, 6.43], [5.455, 5.59, 4.737], [3.845, 1.244, 3.937], [1.653, 3.459, 6.835], [6.723, 2.148, 4.384], [7.041, 4.125, 5.657], [6.464, 4.64, 7.366], [4.836, 5.729, 6.75], [7.858, 8.308, 9.195], [7.967, 6.317, 5.233], [4.173, 9.155, 8.264], [0.428, 5.76, 5.229], [0.067, 7.657, 5.878], [3.361, 8.311, 0.625], [7.384, 0.77, 1.136], [1.918, 9.077, 8.286], [3.324, 6.546, 4.946], [0.914, 1.57, 8.841], [1.14, 5.513, 2.641], [9.88, 6.857, 0.484], [0.561, 1.924, 6.766], [0.521, 9.08, 0.103], [9.321, 3.105, 4.94], [4.934, 7.111, 2.837], [1.35, 7.363, 1.188], [2.401, 3.942, 4.578], [7.175, 8.707, 2.911], [5.322, 7.256, 8.907], [1.404, 3.934, 1.427], [9.312, 4.548, 6.993], [8.667, 2.788, 9.414], [1.468, 6.636, 9.677], [5.473, 2.146, 7.964], [0.525, 3.399, 3.769], [2.793, 5.893, 0.67], [2.189, 6.529, 7.245], [0.071, 9.612, 7.493], [3.344, 8.775, 3.886], [2.153, 9.661, 2.491], [9.833, 1.972, 1.199], [4.66, 1.487, 5.415], [0.834, 9.872, 4.892], [9.45, 7.34, 3.261], [4.239, 3.52, 6.202], [4.15, 6.757, 0.176], [0.509, 4.147, 0.009], [8.84, 9.192, 1.442]], "C": [[5.473, 4.447, 5.892], [5.866, 0.984, 8.971], [3.068, 9.848, 7.418], [8.879, 0.852, 1.673], [5.514, 9.678, 8.872], [1.407, 1.816, 3.202], [8.233, 7.741, 7.783], [0.73, 6.081, 6.808], [1.176, 4.896, 4.102], [5.811, 6.419, 7.693], [4.436, 2.052, 6.767], [9.353, 6.725, 4.716], [2.224, 7.499, 8.484], [3.677, 9.97, 3.093], [6.314, 7.512, 3.509], [2.493, 4.943, 1.845], [2.572, 7.828, 4.654], [6.378, 3.353, 8.274], [0.954, 0.374, 3.386], [0.022, 2.605, 9.731], [9.997, 3.274, 6.374], [4.264, 5.915, 3.767], [3.615, 7.88, 9.072], [5.518, 1.339, 4.106], [0.052, 5.486, 7.928], [4.608, 7.727, 1.436], [8.752, 8.712, 2.958], [0.781, 10.007, 8.916], [0.243, 6.635, 2.116], [6.375, 9.791, 1.948], [2.87, 4.238, 6.096], [1.459, 8.452, 5.421], [7.762, 3.008, 4.861], [7.91, 5.182, 6.512], [0.309, 5.545, 9.35], [9.318, 8.294, 7.127], [6.627, 6.608, 4.526], [6.905, 1.489, 9.843], [1.847, 2.241, 7.745], [7.229, 2.83, 9.3], [9.088, 8.301, 0.224], [1.926, 8.831, 1.198], [6.257, 8.492, 9.506], [0.829, 2.677, 2.181], [3.275, 5.792, 6.402], [0.506, 0.481, 6.23]]}}, "run_times": ["melt and quenches on learned NEPs in LAMMPS, and an anneal on PET-MAD-S 1.6, 6 runs (100 atoms): 2,690 to 4,385 s each on 4 vCPUs (AMD EPYC, Intel Xeon).", "r²SCAN+rVV10 relaxation in VASP, 6 runs (100 atoms): 387 to 1,608 s each on 16 vCPUs (AMD EPYC, Intel Xeon).", "r²SCAN response to a field in VASP, 2 runs (100 atoms): 1,135 to 1,596 s each on 16 vCPUs (AMD EPYC).", "r²SCAN+rVV10 force constants in VASP, 2 runs (100 atoms): 269 to 776 s each on 16 vCPUs (AMD EPYC, Intel Xeon).", "r²SCAN+rVV10 elastic constants in VASP, 6 runs (100 atoms): 573 to 1,009 s each on 16 vCPUs (AMD EPYC, Intel Xeon).", "HSE06 levels in VASP, 4 runs (100 atoms): 57 to 96 s each on 16 vCPUs (AMD EPYC).", "r²SCAN optical spectrum in VASP, 4 runs (100 atoms): 208 to 473 s each on 16 vCPUs (AMD EPYC, Intel Xeon).", "r²SCAN response to a field in VASP, with no result, 2 runs: 30 to 3,480 s each on 16 vCPUs (AMD EPYC, Intel Xeon)."]}